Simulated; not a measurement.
{"formula": "CaAlSiO4F", "space_group": "C2/c", "property": "point defect", "of": {"defect": "O vacancy", "site": ["O", "8f", 0.196, 0.4345, 0.9075]}, "method": {"name": "r²SCAN supercell at one k-point, searched from several starting structures in PBEsol, corrected for its size, and set against HSE06's band edges", "program": "VASP 6.6.1, with our DFT code for the band edges and the permittivity, and pydefect 0.10.1 for the correction", "known_error": "Seven anion vacancies' levels were 0.6 eV from measured ones on average; formation energies were 0.5 eV off for Schottky and Frenkel pairs, nearly all in halides, and a like calculation of neutral oxygen vacancies was 0.8 eV off."}, "notes": ["Charges from +2 to 0 were calculated, in a supercell of 80 atoms whose images lie 9.8 Å apart. There, at one mean-value k-point, away from Γ, VASP relaxed nine defect structures with PBEsol, and then, with r²SCAN, the best at each charge that the defect held. A relaxation stops, often at its first step in the second functional, once it is predicted to gain under 4 meV more in the first or 8 meV in the second, and that gain is counted. One that runs out of steps may have up to 50 meV left. The size correction (after Kumagai and Oba) uses a static permittivity of 7.2 to 12.4 by axis. Of two sites it is on the one that is lowest at a charge of +2, by 1.32 eV in PBEsol. Its other charges were started only there, and on another site its levels may differ.", "The remaining notes are on the crystal's structure and ground state.", "The gap in r²SCAN is typically 20 to 30% too narrow, by our tests."], "caution": "Some of these results are doubtful; see the notes after them.", "structure": {"cell": {"a": 6.445, "b": 8.503, "c": 6.923, "beta": 114.81}, "sites": [["Ca", "4e", 0, 0.3356, 0.25], ["Al", "4a", 0, 0, 0], ["Si", "4e", 0, 0.6855, 0.25], ["O", "8f", 0.0981, 0.2054, 0.6113], ["O", "8f", 0.196, 0.4345, 0.9075], ["F", "4e", 0, 0.0676, 0.25]], "relaxed_in": "r²SCAN", "starting_structure": "a measured one from the Crystallography Open Database"}, "values": {"host_band_gap_eV": 7.27, "stable_charges": [2, 0], "further_charges_may_be_stable": true, "transition_levels": [{"charges": "+2/0", "above_valence_band_eV": 3.88, "below_conduction_band_eV": 3.38}], "formation_energy_with_fermi_level_at_valence_band_top_eV": {"+2": -5.75, "+1": -1.54, "0": 2.02}, "formation_energy_with_fermi_level_in_mid_gap_eV": 1.52, "growth_for_these_energies": {"favours_the_defect": "most", "chemical_potentials_from_elements_at_0_K_eV": {"O": -4.56}, "in_equilibrium_with": ["elemental Si", "solid CaF₂ from the Materials Project", "solid Al₂SiO₅ from the Materials Project", "solid Ca₃Al₂Si₃O₁₂ from the Materials Project"]}, "opposite_growth": {"chemical_potentials_from_elements_at_0_K_eV": {"O": -1.1}, "in_equilibrium_with": ["O₂ gas at 1000 K and 1 bar"], "adds_to_formation_energy_eV": 3.46}, "capture_of_a_carrier": {"charge_before": 1, "captures": "electron", "zero_phonon_line_eV": 3.71, "relaxation_energy_eV": 1.67, "mean_phonon_energy_meV": 70, "huang_rhys_factor": 23.9, "classical_barrier_to_nonradiative_capture_eV": 0.62, "emission_peak_if_radiative_eV": 2.04, "emission_width_at_300_K_eV": 0.86}}, "ground_state": {"method": "r²SCAN", "program": "our DFT code", "energy_above_hull_meV_per_atom": 0, "magnetic_order": "none"}, "notes_on_the_results": {"notes": ["Aligned by the mean electrostatic potential, HSE06's valence-band top lies 0.85 eV below r²SCAN's, and its conduction-band bottom 0.23 eV above r²SCAN's, whose gap is 6.18 eV with the supercell's settings. Unless it is said below, a deep level stays put while those edges move, so its depth changes by that edge's shift.", "The level (+2/0) takes more than one electron at once (negative U), and there the charge +1 lies 0.32 eV higher.", "At a charge of +2, its nearest Si (at first 1.63 Å away) moves about 0.95 Å outwards, and its nearest Al (at first 1.87 Å away) moves about 0.35 Å outwards. At a charge of 0, its nearest Si (at first 1.63 Å away) moves about 0.15 Å inwards, and its nearest Al (at first 1.87 Å away) moves about 0.05 Å outwards.", "At a charge of +1 the defect can capture an electron from the conduction-band bottom, which frees 3.71 eV. The atoms then move, by 2.5 amu^½ Å in mass-weighted distance, and give 1.67 eV to phonons, so the emission peaks at 2.04 eV. Of that relaxation, 0.51 eV is the correction for the cell's size, mostly for the ions' polarisation beyond it. The motion and its forces are only those within the cell. By the forces that set off that motion, the phonons' mean energy is 70 meV, and so the Huang–Rhys factor is 24. That makes the band 0.81 eV wide at half its height in the cold, and 0.86 eV at 300 K. The two states' parabolas cross 0.62 eV up, which is the classical barrier to capture without light. Any error in HSE06's gap passes into these energies. This capture is at the level (+1/0), 3.56 eV above the valence-band top and 3.71 eV below the conduction-band bottom. That isn't among the levels above, since the state at a charge of +1 misses being stable by 0.32 eV where it comes nearest. In that state, with one unpaired electron and 55% of the atoms' spin on one Si and one O, its nearest Si (at first 1.63 Å away) moves about 0.1 Å outwards, and its nearest Al (at first 1.87 Å away) moves about 0.25 Å outwards. Stiff modes rule the phonons' mean energy, so the Huang–Rhys factor is a lower bound. In our tests in GaN, this method's emission peaks were 0.15 to 0.9 eV too low.", "No run was made at a negative charge, since the search stops where PBEsol shows no level of the defect's own for more electrons, so such a state isn't ruled out.", "F₂ and O₂ are taken as no richer than at 1000 K and 1 bar, and all else is at 0 K. With the Fermi level less than 2.87 eV above the valence-band top its energy is below zero, so it would form until it had pushed the Fermi level back.", "HSE06 often makes so wide a gap too narrow, by a few tenths of an eV or, in the widest, by over 2 eV, so levels may lie further from one edge or both than is given, and one just inside the true gap may be missed. The edges' error also passes into the formation energies of charged states, and of those with a shallow or localised carrier."]}, "run_times": {"this_property": ["Our DFT code, r²SCAN single point (16 atoms, 63 k-points): 8 s on 4 vCPUs (AMD EPYC).", "Our DFT code, HSE06 single point (16 atoms, 30 k-points): 19 s on 16 vCPUs (AMD EPYC).", "Our DFT code, r²SCAN single point with band energies (16 atoms, 135 k-points, bands at 4 k-points): 17 s on 4 vCPUs (AMD EPYC).", "Our DFT code, r²SCAN DFPT Γ-point phonons, permittivity and Born charges with their ground state (16 atoms, 63 k-points, further k-points of its own for the field's response): 32 s on 16 vCPUs (AMD EPYC).", "pydefect, finite-size charge corrections, 8 runs: 2 to 3 s each on 4 vCPUs, summing to 18 s.", "Its runs, timed or not, include those on the perfect crystal, and any on an element, but not those behind its hull of competing phases."]}}